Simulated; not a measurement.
{"formula": "CsSm2CuSe4", "space_group": "Cmcm", "property": "effective masses", "method": {"name": "r²SCAN+rVV10 without spin–orbit coupling or phonons, as the bare bands' conductivity masses, averaged over each edge's carriers at 300 K", "program": "Our DFT code and BoltzTraP2 26.3.1", "known_error": "We have no test with 4f electrons in the core, and in our tests against HSE06 with spin–orbit coupling, r²SCAN's mean masses were 8% off for the electrons of 12 semiconductors and 13% off for the holes of nine, which were mostly too light."}, "notes": ["A carrier's mass is the harmonic mean over directions.", "The distance to the next band is the least at one k-point, among the states within 0.1 eV of the edge.", "Real 4f levels, which are left out, can lie within the gap, and then take the place of a band edge.", "Coordinates of k are in the reciprocal axes of the conventional cell.", "The remaining notes are on the crystal's structure and ground state.", "Sm is calculated as trivalent, with its 4f electrons held in the core, so their moment and levels are left out. Its PAW file is pslibrary's, regenerated with an added f projector that was set by agreement with VASP.", "Sm's empty 4f level may really lie below the conduction band, and narrow the gap.", "r²SCAN+rVV10 puts Cu's and Ag's filled d levels too high, so such a compound's gap is typically 0.6 to 1.1 eV too narrow, and can close."], "values": {"electron_mass_mₑ": 0.57, "electron_masses_by_direction_mₑ": {"along a": 0.28, "along b": 0.99, "along c": 1.7}, "electron_density_of_states_mass_mₑ": 0.77, "effective_density_of_conduction_states_at_300_K_per_cm3": 1.7e+19, "conduction_bottom_at": "zone-boundary point k = (0, 1, 0)", "distance_to_the_next_conduction_band_eV": 0.0, "hole_mass_mₑ": 1.1, "hole_masses_by_direction_mₑ": {"along a": 0.55, "along c": 1.6, "along b": 2.9}, "hole_density_of_states_mass_mₑ": 1.2, "effective_density_of_valence_states_at_300_K_per_cm3": 3.1e+19, "valence_top_at": "Γ", "distance_to_the_next_valence_band_eV": 0.0}, "structure": {"cell": {"a": 4.189, "b": 14.672, "c": 14.51}, "sites": [["Cs", "4c", 0, 0.1064, 0.25], ["Sm", "8f", 0, 0.3656, 0.0615], ["Cu", "4c", 0, 0.8341, 0.25], ["Se", "4a", 0, 0, 0], ["Se", "4c", 0, 0.4219, 0.25], ["Se", "8f", 0, 0.2599, 0.6099]], "relaxed_in": "r²SCAN+rVV10", "starting_structure": "a measured one from the Crystallography Open Database"}, "ground_state": {"method": "r²SCAN+rVV10", "program": "our DFT code", "energy_above_hull_meV_per_atom": 0, "magnetic_order_without_4f_moments": "none"}, "run_times": {"this_property": ["Our DFT code, r²SCAN+rVV10 single point with band energies, 6 runs (16 atoms, 80 k-points): from 18 s (bands at 54 k-points) to 41 s (bands at 320 k-points) on 16 vCPUs (AMD EPYC), summing to 3.0 min.", "BoltzTraP2, band interpolation and Boltzmann transport (16 atoms, 7 bands, 457 irreducible k-points): 13 s on 4 vCPUs (Intel Xeon).", "Together these used 49 vCPU-minutes."]}}